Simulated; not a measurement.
{"formula": "C10H22I2N10NiS2", "space_group": "P-1", "property": "band gap", "method": {"name": "HSE06, without phonons or spin–orbit coupling, but for the values that name the coupling", "program": "dft", "known_error": "In our tests on 44 magnetic insulators of 3d metals, HSE06 missed the measured gap, mostly an edge of absorption, by 0.7 eV on average, and was usually too wide."}, "notes": ["The least direct gap is taken within one spin.", "Excitations within a partly filled d shell can absorb light far below this gap.", "That is with the moments along c, and is only an estimate, since a magnet's band edges may be other states in the two methods.", "Coordinates of k are in the reciprocal axes of the conventional cell.", "The remaining notes are on the crystal's structure and ground state.", "r²SCAN+rVV10 can choose the wrong magnetic order, or give one to a crystal that really has none."], "caution": "The crystal's structure or ground state is in some doubt; see the notes after the results.", "structure": {"cell": {"a": 7.746, "b": 8.779, "c": 8.465, "alpha": 104.08, "beta": 91.18, "gamma": 111.09}, "sites": [["Ni", "1a", 0, 0, 0], ["C", "2i", 0.1452, 0.1672, 0.3737], ["C", "2i", 0.2484, 0.5664, 0.703], ["C", "2i", 0.2311, 0.1399, 0.5054], ["C", "2i", 0.2403, 0.9824, 0.4454], ["C", "2i", 0.2728, 0.8919, 0.8518], ["N", "2i", 0.1044, 0.0354, 0.2413], ["N", "2i", 0.1208, 0.8284, 0.9136], ["N", "2i", 0.1634, 0.9249, 0.2881], ["N", "2i", 0.2634, 0.1632, 0.963], ["N", "2i", 0.3479, 0.0607, 0.8678], ["H", "2i", 0.0656, 0.7, 0.8898], ["H", "2i", 0.1141, 0.5416, 0.6379], ["H", "2i", 0.1135, 0.2754, 0.3659], ["H", "2i", 0.1563, 0.8155, 0.2069], ["H", "2i", 0.2318, 0.5321, 0.819], ["H", "2i", 0.2605, 0.2514, 0.9051], ["H", "2i", 0.2853, 0.2245, 0.6259], ["H", "2i", 0.2958, 0.9078, 0.4997], ["H", "2i", 0.3209, 0.496, 0.6263], ["H", "2i", 0.3454, 0.2297, 0.0724], ["H", "2i", 0.4747, 0.1211, 0.8338], ["S", "2i", 0.4012, 0.7843, 0.7363], ["I", "2i", 0.2949, 0.5727, 0.189]], "relaxed_in": "r²SCAN+rVV10", "starting_structure": "a measured one from the Crystallography Open Database"}, "values": {"band_gap_eV": 4.95, "gap_type": "between opposite spins", "valence_top_at": "zone-boundary point k = (0.5, −0.5, 0)", "conduction_bottom_at": "Γ", "least_direct_gap_eV": 4.96, "least_direct_gap_at": "zone-boundary point k = (0.5, −0.5, 0.5)", "band_gap_with_spin_orbit_eV": 4.92}, "ground_state": {"method": "r²SCAN+rVV10", "program": "dft", "energy_above_hull_meV_per_atom": 206, "band_gap_eV": 3.26, "band_gap_with_spin_orbit_eV": 3.23, "magnetic_order": "ferromagnetic", "kind_of_order_is_decided_in_this_method": false}, "notes_on_the_results": {"notes": ["The valence top is in the majority spin, and the conduction bottom in the other.", "The gap with spin–orbit coupling is HSE06's, less the 0.03 eV that the coupling takes from the gap in r²SCAN+rVV10 on this structure.", "The remaining notes are on the crystal's structure and ground state.", "Its volume ends 6% smaller than in the measured structure from which it began. The calculation leaves out thermal and zero-point expansion.", "The magnetic order is undecided, since the lowest states are too close to rank with confidence. The spins lie 7.7 Å or more apart and hardly couple, so they would be paramagnetic at all but the lowest temperatures."]}, "run_times": {"this_property": ["HSE06 single point with band energies (47 atoms, 12 k-points, bands at 6 k-points, spin-polarised): 92 s on 16 vCPUs (Intel Xeon)."]}}